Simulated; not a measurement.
{"formula": "CaIrGe3", "space_group": "I4mm", "property": "surface energy and work function", "of": {"face": "(1 0 1)", "terminations": ["Ca, with Ge at 0.99 Å beneath it as cut", "Ge, with Ge at 0.64 Å and Ir at 1.59 Å beneath it as cut"]}, "method": {"name": "r²SCAN on a slab", "program": "dft", "known_error": "In our r²SCAN tests, work functions were 0.2 eV too low on average and up to 0.7 (37 faces of 16 crystals), and five elements' mean surface energies within 21% of measurement; compounds' are untested."}, "notes": ["The surface stress is rough: in our test on one face of a metal, it went from 0.8 to 1.9 N/m with the mesh and the thickness.", "The cut breaks 24.9 Ca–Ge (3.24 to 3.37 Å), 8.3 Ca–Ir (3.46 Å), 4.1 Ge–Ge (2.71 Å) and 4.1 Ir–Ge (2.45 Å) bonds per nm², for the two new faces together.", "The slab's two sides differ, so its energy and stress are their means, and any pair of numbers is in the order of the terminations.", "The slab is bare and stoichiometric. A learned potential (PET-OMat) chose its cut and starting positions, from which r²SCAN relaxed it, with its middle held. A reconstruction may have been missed, and no other thickness was tried.", "The values leave out spin–orbit coupling."], "values": {"mean_surface_energy_J_per_m2": 0.96, "work_function_eV": [2.8, 4.59], "mean_tensile_surface_stress_averaged_over_directions_N_per_m": 1.4, "outer_atoms_move_out_from_slab_middle_A": [{"Ca": -0.41}, {"Ge": -0.04}]}, "structure": {"cell": {"a": 4.413, "c": 10.004}, "sites": [["Ca", "2a", 0, 0, 0], ["Ir", "2a", 0, 0, 0.3511], ["Ge", "2a", 0, 0, 0.5877], ["Ge", "4b", 0, 0.5, 0.245]], "relaxed_in": "r²SCAN", "starting_structure": "a calculated one, made by putting other elements into a structure from the Materials Project or the Crystallography Open Database and relaxing it with the learned potential PET-OMat", "slab": {"atoms": 20, "thickness_A": 16.2, "surface_cell": {"a": 4.41, "b": 5.9, "gamma": 112.0}}}, "ground_state": {"method": "r²SCAN", "program": "dft", "energy_above_hull_meV_per_atom": 1, "magnetic_order": "none"}, "notes_on_the_results": {"notes": ["Another cut of this face gives 0.97 J/m², as the mean of its two sides."]}, "run_times": {"this_property": ["The learned potential PET-OMat, first guess at the structure, which DFT may not use (5 atoms): 10 s on 4 vCPUs (AMD EPYC).", "The learned potential PET-OMat, screening and relaxations of candidate slabs, 3 runs (at most 112 atoms): from 28 s (1 face) to 3.3 min (12 faces) on 16 vCPUs (AMD EPYC), summing to 4.3 min.", "r²SCAN relaxation in a fixed cell, 6 runs (cell with vacuum): from 17 s (15 atoms, 81 k-points, 5 steps) to 95 s (40 atoms, 35 k-points, 7 steps) on 16 vCPUs (AMD EPYC), summing to 5.8 min.", "r²SCAN single point, 8 runs: from 33 s (10 atoms, 1,053 k-points) to 1.8 min (40 atoms, 70 k-points, cell with vacuum) on 16 vCPUs, summing to 8.2 min.", "r²SCAN single point, 4 runs: from 17 s (5 atoms, 13×13×13 k-mesh) to 68 s (5 atoms, 2,340 k-points) on 4 vCPUs, summing to 3.3 min.", "Together these used 5.1 vCPU-hours.", "These runs were for 6 cuts of its faces together."]}}